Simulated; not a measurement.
{"material": "amorphous SiO₂/largely crystalline HfO₂ with an oxide layer of 75% Zr and 25% Ge", "family": "dipole layers between amorphous silica and largely crystalline hafnia", "design": {"dopant": "Zr", "codopant": "Ge", "share": 25}, "added_cations_1e14_per_cm2": {"Ge": 1.81, "Zr": 5.44}, "method": "Learned potentials made this structure. NEP89 quenched the two films, and PET-MAD relaxed them, and then, with every mass set to 25 u, melted the middle of the stack at 5000 K, held it at 3200 K for 4.5 ps, cooled it to 1400 K in 9 ps and then to 100 K, and relaxed it. r²SCAN at 500 eV (PAW, Γ point, dipole correction) then relaxed it for up to 12 steps, towards 0.12 eV/Å. Atoms tagged 0 stayed where the potentials put them, and those tagged 2 moved as one body. The undoped stacks' and crystalline oxides' values were calculated beforehand in the DFT code, with the same PAW files. A threshold shift is the vacuum step of a blank, which is the same stack with a layer of HfO₂, less this stack's.", "check_against_measurements": "This method missed its check: for six elements, differences between mean shifts were 0.32 V off, where 0.25 was allowed and predicting no change gives 0.44. That supports a large change's direction, and not its size. The other quantities are unchecked. No measured shift was compared for Ge. No measured shift was compared for Zr.", "limits": "There is no silicon channel, gate metal or fixed charge, and the layer was put at the interface by hand. The potentials have no explicit long-range electrostatics. PET-MAD's energies favour large dipoles more than r²SCAN's do, so it probably exaggerates differences between layers. The slab's free faces can set its gap. The melt's height is fixed by an assumed volume for each oxide, which the added thickness mostly repeats.", "note": "This is one small glass. Its step scatters from glass to glass by 0.6 to 1.2 V, depending on the layer, so only the mean of many is a prediction. A state's shares are as the DFT code divides it among the atoms, and another division would give other shares.", "zero_of_the_shifts": "The blank only adds HfO₂ to HfO₂, which should shift nothing, yet its vacuum step lies 0.26 ± 0.05 V from that of the stack with no layer, for an unknown cause. So the zero of these shifts is unsure by about that much, and those from the blank were mostly more negative than the measured ones. This layer's mean shift is negative from the blank and positive from the stack with no layer, so the calculation doesn't show which way it moves a threshold.", "threshold_shift_of_all_cells_V": {"mean": -0.097, "standard_error": 0.07, "cells": 127, "mean_from_the_stack_with_no_layer": 0.168}, "r2SCAN": {"vacuum_step_hafnia_less_silica_eV": -1.672, "slab_gap_eV": 3.963, "highest_filled_state_shares": {"Si": 0.05, "O": 0.94, "Hf": 0.0, "Zr": 0.01, "Ge": 0.0}, "lowest_empty_state_shares": {"Si": 0.02, "O": 0.35, "Hf": 0.02, "Zr": 0.61, "Ge": 0.0}, "threshold_shift_V": 1.051, "largest_force_left_eV_per_angstrom": 0.099, "dopants": {"Ge": {"effective_coordination_number": 3.99, "oxygen_bond_angstrom": 1.747, "share_of_its_oxygens_on_Si": 0.43, "share_of_its_oxygens_on_Hf": 0.14}, "Zr": {"effective_coordination_number": 4.55, "oxygen_bond_angstrom": 2.03, "share_of_its_oxygens_on_Si": 0.61, "share_of_its_oxygens_on_Hf": 0.3}}, "Si_O_Si_bridges": 40, "oxygens_on_one_Si": 17, "O_O_bonds": 0}, "structure_from_the_learned_potentials": {"cell_angstrom": [10.5, 10.5, 30.0], "elements": "Si O O Si Si O O O O Si O O O Si O Si O Si O O O O Si O Si Si Si Si O O Si O O O Si Si Si Si O O O O Si O O O Si O O O O O O O O Si O O O O O O O O O Si O Si O Si O Si O O O Hf O O Hf O Hf Hf Hf O O Hf Hf O Hf O O O Hf O Hf O O O O O Hf Hf O O Hf O Hf O O O O O O Hf Hf O O Hf O O O O O Hf O Hf O O O Hf O Hf O O O Hf Hf O O Hf O O O O Zr O Zr Ge O Ge O Zr O O O O O O Zr O O O O O Zr O Zr O", "tags": "011110101110101011011100011100110011010010000101001111111101111000100001212211212121211222211211112122212211112111122122121122222212211212112121111111111111111111111111", "positions_angstrom": [[6.169, 8.598, 8.868], [3.581, 3.418, 15.629], [9.984, 3.23, 9.951], [8.042, 0.262, 11.643], [7.496, 6.397, 12.521], [3.147, 6.063, 7.109], [0.986, 2.789, 15.9], [7.966, 6.501, 6.366], [5.443, 8.128, 10.252], [6.938, 8.722, 17.096], [4.715, 5.473, 14.238], [3.481, 0.656, 8.529], [6.549, 4.925, 12.416], [1.668, 5.991, 7.799], [6.61, 7.67, 12.891], [1.436, 3.488, 6.5], [5.02, 9.945, 12.643], [4.14, 0.44, 11.718], [7.749, 8.847, 9.06], [1.969, 5.1, 14.455], [5.069, 1.046, 10.547], [1.64, 7.707, 11.883], [9.06, 3.06, 6.846], [9.16, 4.525, 7.49], [2.323, 1.757, 8.717], [10.494, 4.107, 11.208], [5.099, 4.427, 13.058], [0.896, 7.081, 10.524], [2.502, 4.258, 5.487], [5.231, 5.897, 5.709], [8.715, 7.747, 9.848], [9.232, 4.22, 12.169], [0.892, 1.212, 9.238], [1.892, 6.64, 9.279], [5.7, 8.584, 11.853], [2.001, 3.994, 15.624], [6.396, 6.218, 6.853], [1.995, 9.28, 12.387], [6.425, 4.864, 7.79], [9.197, 1.808, 7.879], [8.348, 6.092, 13.876], [5.918, 7.503, 7.709], [6.14, 3.351, 7.213], [2.119, 2.193, 7.164], [5.834, 2.175, 8.283], [2.891, 2.848, 9.83], [3.899, 4.96, 6.136], [0.893, 10.414, 12.59], [10.445, 3.09, 5.905], [4.702, 3.563, 6.464], [2.579, 8.873, 13.876], [3.348, 1.76, 12.263], [0.354, 5.646, 10.947], [8.838, 10.118, 12.94], [2.951, 9.912, 11.247], [2.86, 3.08, 11.45], [3.872, 4.301, 11.971], [9.024, 0.742, 10.379], [7.493, 2.953, 6.331], [1.336, 3.432, 11.853], [8.126, 6.786, 11.061], [10.228, 8.216, 10.332], [5.348, 2.958, 13.746], [9.209, 6.753, 8.697], [0.376, 6.528, 6.879], [5.028, 0.92, 8.947], [7.038, 9.583, 11.319], [9.854, 1.72, 9.362], [5.696, 10.062, 8.447], [9.309, 6.097, 7.249], [1.32, 4.409, 7.86], [4.633, 2.253, 15.087], [7.293, 10.19, 22.695], [2.068, 8.8, 20.833], [2.04, 2.454, 24.461], [5.544, 3.826, 22.986], [8.947, 1.721, 16.74], [8.787, 4.736, 17.099], [3.795, 6.41, 24.088], [4.014, 6.087, 18.486], [2.043, 3.824, 22.988], [5.433, 10.09, 19.211], [9.043, 9.076, 22.988], [5.761, 1.993, 16.2], [5.546, 5.264, 24.512], [7.31, 2.027, 20.425], [0.348, 7.455, 20.355], [7.292, 7.664, 22.504], [0.295, 6.411, 24.088], [0.29, 7.663, 22.504], [9.043, 7.706, 24.461], [5.518, 1.029, 20.696], [2.136, 10.011, 18.969], [5.545, 0.014, 24.511], [2.023, 4.793, 19.088], [6.822, 7.396, 16.211], [0.304, 6.051, 18.843], [5.934, 4.814, 16.945], [2.04, 7.704, 24.463], [9.197, 1.044, 20.352], [2.042, 9.075, 22.99], [7.295, 6.411, 24.087], [3.788, 7.663, 22.505], [7.215, 3.327, 18.863], [0.293, 1.162, 24.086], [0.293, 10.189, 22.698], [0.328, 2.235, 20.39], [5.548, 8.826, 20.878], [1.941, 1.026, 20.406], [2.419, 9.849, 16.939], [0.289, 2.413, 22.502], [6.771, 8.431, 18.725], [9.028, 3.561, 20.814], [9.159, 4.894, 19.179], [7.292, 7.362, 20.422], [9.043, 0.014, 24.512], [3.787, 2.413, 22.502], [5.599, 4.801, 19.22], [0.295, 4.94, 22.699], [2.044, 0.013, 24.512], [2.042, 3.564, 20.843], [5.541, 2.456, 24.457], [2.15, 6.273, 20.479], [3.82, 7.437, 20.399], [2.046, 5.263, 24.513], [3.794, 1.162, 24.086], [9.04, 2.456, 24.457], [3.794, 4.939, 22.698], [5.541, 7.705, 24.46], [9.044, 3.827, 22.986], [3.73, 7.379, 15.581], [7.294, 1.162, 24.084], [3.793, 10.189, 22.698], [7.23, 0.585, 18.885], [5.48, 6.253, 20.653], [5.543, 9.077, 22.987], [3.778, 2.168, 20.364], [7.289, 2.415, 22.501], [5.596, 3.532, 20.847], [9.125, 10.056, 18.882], [9.044, 5.264, 24.512], [8.877, 8.857, 20.6], [7.294, 4.942, 22.696], [3.814, 3.612, 18.954], [3.746, 9.544, 15.675], [8.414, 9.371, 17.098], [7.713, 5.692, 15.752], [0.13, 1.384, 16.52], [4.319, 7.515, 12.347], [10.161, 0.433, 13.707], [0.348, 8.877, 18.919], [4.144, 5.62, 16.465], [0.274, 0.109, 15.322], [7.343, 1.641, 12.139], [5.568, 9.613, 16.861], [9.647, 2.087, 13.779], [2.207, 4.911, 16.986], [3.842, 0.802, 18.819], [3.127, 6.819, 13.609], [3.795, 8.764, 18.934], [0.356, 3.536, 18.876], [0.401, 0.796, 18.188], [7.5, 3.774, 15.049], [7.35, 5.876, 19.024], [8.048, 3.105, 13.204], [9.113, 6.34, 20.688], [7.388, 2.856, 16.876], [3.874, 0.874, 14.85]]}, "structure_after_r2SCAN": {"cell_angstrom": [10.5, 10.5, 30.0], "elements": "Si O O Si Si O O O O Si O O O Si O Si O Si O O O O Si O Si Si Si Si O O Si O O O Si Si Si Si O O O O Si O O O Si O O O O O O O O Si O O O O O O O O O Si O Si O Si O Si O O O Hf O O Hf O Hf Hf Hf O O Hf Hf O Hf O O O Hf O Hf O O O O O Hf Hf O O Hf O Hf O O O O O O Hf Hf O O Hf O O O O O Hf O Hf O O O Hf O Hf O O O Hf Hf O O Hf O O O O Zr O Zr Ge O Ge O Zr O O O O O O Zr O O O O O Zr O Zr O", "tags": "011110101110101011011100011100110011010010000101001111111101111000100001212211212121211222211211112122212211112111122122121122222212211212112121111111111111111111111111", "positions_angstrom": [[6.169, 8.598, 8.868], [3.619, 3.705, 15.501], [9.994, 3.243, 9.946], [7.973, 0.357, 11.613], [7.502, 6.587, 12.473], [3.147, 6.063, 7.109], [1.038, 3.07, 15.695], [7.966, 6.501, 6.366], [5.438, 8.151, 10.242], [6.979, 9.092, 16.885], [4.672, 5.707, 14.109], [3.481, 0.656, 8.529], [6.559, 5.136, 12.354], [1.668, 5.991, 7.799], [6.568, 7.817, 12.862], [1.436, 3.488, 6.5], [4.963, 10.066, 12.652], [4.116, 0.575, 11.712], [7.749, 8.847, 9.06], [1.955, 5.343, 14.274], [5.064, 1.122, 10.533], [1.608, 7.87, 11.81], [9.06, 3.06, 6.846], [9.16, 4.525, 7.49], [2.323, 1.757, 8.717], [10.479, 4.189, 11.168], [5.088, 4.66, 12.946], [0.892, 7.157, 10.48], [2.502, 4.258, 5.487], [5.231, 5.897, 5.709], [8.751, 7.801, 9.8], [9.197, 4.326, 12.105], [0.892, 1.212, 9.238], [1.892, 6.64, 9.279], [5.645, 8.704, 11.819], [2.046, 4.281, 15.47], [6.396, 6.218, 6.853], [1.909, 9.468, 12.28], [6.425, 4.864, 7.79], [9.197, 1.808, 7.879], [8.436, 6.352, 13.773], [5.918, 7.503, 7.709], [6.14, 3.351, 7.213], [2.119, 2.193, 7.164], [5.834, 2.175, 8.283], [2.885, 2.893, 9.784], [3.899, 4.96, 6.136], [0.777, 10.58, 12.431], [10.445, 3.09, 5.905], [4.702, 3.563, 6.464], [2.486, 9.112, 13.776], [3.354, 1.914, 12.24], [0.315, 5.748, 10.935], [8.745, 10.213, 12.929], [2.918, 10.086, 11.185], [2.866, 3.208, 11.387], [3.898, 4.436, 11.842], [8.997, 0.769, 10.369], [7.493, 2.953, 6.331], [1.349, 3.567, 11.806], [8.152, 6.928, 11.038], [10.256, 8.31, 10.227], [5.404, 3.207, 13.652], [9.209, 6.753, 8.697], [0.376, 6.528, 6.879], [5.028, 0.92, 8.947], [6.938, 9.721, 11.266], [9.854, 1.72, 9.362], [5.696, 10.062, 8.447], [9.309, 6.097, 7.249], [1.32, 4.409, 7.86], [4.676, 2.533, 14.998], [7.36, 10.648, 22.491], [2.133, 9.246, 20.627], [2.107, 2.912, 24.256], [5.611, 4.283, 22.781], [9.006, 2.051, 16.613], [8.862, 5.075, 16.957], [3.862, 6.867, 23.884], [4.075, 6.499, 18.308], [2.11, 4.282, 22.784], [5.487, 10.532, 18.995], [9.11, 9.534, 22.784], [5.796, 2.308, 16.121], [5.613, 5.722, 24.307], [7.369, 2.449, 20.241], [0.415, 7.891, 20.149], [7.359, 8.122, 22.3], [0.362, 6.869, 23.884], [0.358, 8.121, 22.299], [9.11, 8.163, 24.257], [5.575, 1.467, 20.491], [2.191, 10.442, 18.774], [5.612, 0.472, 24.307], [2.082, 5.224, 18.908], [6.886, 7.728, 16.057], [0.373, 6.483, 18.651], [6.002, 5.152, 16.794], [2.107, 8.162, 24.259], [9.254, 1.487, 20.119], [2.11, 9.533, 22.785], [7.362, 6.868, 23.883], [3.855, 8.121, 22.3], [7.293, 3.773, 18.721], [0.36, 1.619, 23.882], [0.36, 10.646, 22.493], [0.388, 2.667, 20.199], [5.613, 9.278, 20.674], [2.0, 1.47, 20.209], [2.461, 10.219, 16.759], [0.356, 2.87, 22.297], [6.811, 8.865, 18.525], [9.102, 4.0, 20.632], [9.229, 5.324, 19.004], [7.358, 7.814, 20.219], [9.11, 0.472, 24.307], [3.854, 2.87, 22.298], [5.679, 5.243, 19.052], [0.362, 5.398, 22.494], [2.111, 0.471, 24.308], [2.112, 4.01, 20.641], [5.608, 2.913, 24.253], [2.217, 6.718, 20.287], [3.889, 7.874, 20.196], [2.113, 5.72, 24.309], [3.861, 1.619, 23.882], [9.108, 2.913, 24.253], [3.861, 5.397, 22.494], [5.608, 8.163, 24.255], [9.111, 4.284, 22.781], [3.742, 7.659, 15.441], [7.361, 1.62, 23.88], [3.86, 10.646, 22.494], [7.274, 1.049, 18.655], [5.553, 6.7, 20.467], [5.61, 9.534, 22.783], [3.838, 2.604, 20.159], [7.356, 2.873, 22.297], [5.656, 3.971, 20.658], [9.181, 10.496, 18.65], [9.112, 5.722, 24.307], [8.919, 9.319, 20.382], [7.361, 5.399, 22.491], [3.893, 4.043, 18.754], [3.764, 9.824, 15.493], [8.445, 9.768, 16.89], [7.776, 6.003, 15.627], [0.174, 1.686, 16.311], [4.265, 7.692, 12.274], [10.084, 0.578, 13.607], [0.395, 9.304, 18.721], [4.202, 5.923, 16.321], [0.283, 0.335, 15.201], [7.301, 1.756, 12.079], [5.601, 9.958, 16.631], [9.564, 2.225, 13.704], [2.245, 5.235, 16.806], [3.895, 1.24, 18.618], [3.046, 7.056, 13.526], [3.861, 9.197, 18.732], [0.424, 3.967, 18.694], [0.481, 1.202, 18.001], [7.553, 4.056, 14.954], [7.423, 6.324, 18.826], [7.971, 3.253, 13.119], [9.181, 6.792, 20.496], [7.432, 3.165, 16.775], [3.927, 1.163, 14.728]]}, "run_times": ["melt and quench of 2 cells with the learned potential PET-MAD, 64 runs (168 atoms): 2,061 to 4,903 s each on 4 vCPUs (AMD EPYC, Intel Xeon).", "r²SCAN relaxation, 128 runs (168 atoms): 101 to 600 s each on 16 vCPUs (AMD EPYC, Intel Xeon).", "HSE06 single point, 4 runs (168 atoms): 434 to 776 s each on 16 vCPUs (AMD EPYC, Intel Xeon)."]}